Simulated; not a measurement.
{"material": "amorphous SiO₂/largely crystalline HfO₂ with an oxide layer of 75% Ti and 25% Ge", "family": "dipole layers between amorphous silica and largely crystalline hafnia", "design": {"dopant": "Ti", "codopant": "Ge", "share": 25}, "added_cations_1e14_per_cm2": {"Ge": 1.81, "Ti": 5.44}, "method": "Learned potentials made this structure. NEP89 quenched the two films, and PET-MAD relaxed them, and then, with every mass set to 25 u, melted the middle of the stack at 5000 K, held it at 3200 K for 4.5 ps, cooled it to 1400 K in 9 ps and then to 100 K, and relaxed it. r²SCAN at 500 eV (PAW, Γ point, dipole correction) then relaxed it for up to 12 steps, towards 0.12 eV/Å. Atoms tagged 0 stayed where the potentials put them, and those tagged 2 moved as one body. The undoped stacks' and crystalline oxides' values were calculated beforehand in the DFT code, with the same PAW files. A threshold shift is the vacuum step of a blank, which is the same stack with a layer of HfO₂, less this stack's.", "check_against_measurements": "This method missed its check: for six elements, differences between mean shifts were 0.32 V off, where 0.25 was allowed and predicting no change gives 0.44. That supports a large change's direction, and not its size. The other quantities are unchecked. No measured shift was compared for Ge. Measured with Ti alone, in other stacks: about +0.25 V for 1 nm of its oxide (Maeng et al., Applied Physics Letters 96, 082905, 2010).", "limits": "There is no silicon channel, gate metal or fixed charge, and the layer was put at the interface by hand. The potentials have no explicit long-range electrostatics. PET-MAD's energies favour large dipoles more than r²SCAN's do, so it probably exaggerates differences between layers. The slab's free faces can set its gap. The melt's height is fixed by an assumed volume for each oxide, which the added thickness mostly repeats.", "note": "This is one small glass. Its step scatters from glass to glass by 0.6 to 1.2 V, depending on the layer, so only the mean of many is a prediction. A state's shares are as the DFT code divides it among the atoms, and another division would give other shares.", "zero_of_the_shifts": "The blank only adds HfO₂ to HfO₂, which should shift nothing, yet its vacuum step lies 0.26 ± 0.05 V from that of the stack with no layer, for an unknown cause. So the zero of these shifts is unsure by about that much, and those from the blank were mostly more negative than the measured ones. This layer's mean shift is negative from the blank and positive from the stack with no layer, so the calculation doesn't show which way it moves a threshold.", "threshold_shift_of_all_cells_V": {"mean": -0.078, "standard_error": 0.054, "cells": 124, "mean_from_the_stack_with_no_layer": 0.187}, "r2SCAN": {"vacuum_step_hafnia_less_silica_eV": -1.217, "slab_gap_eV": 3.143, "highest_filled_state_shares": {"Si": 0.07, "O": 0.93, "Hf": 0.0, "Ti": 0.0, "Ge": 0.0}, "lowest_empty_state_shares": {"Si": 0.0, "O": 0.21, "Hf": 0.04, "Ti": 0.74, "Ge": 0.0}, "threshold_shift_V": -0.561, "largest_force_left_eV_per_angstrom": 0.098, "dopants": {"Ge": {"effective_coordination_number": 3.91, "oxygen_bond_angstrom": 1.75, "share_of_its_oxygens_on_Si": 0.25, "share_of_its_oxygens_on_Hf": 0.62}, "Ti": {"effective_coordination_number": 4.55, "oxygen_bond_angstrom": 1.879, "share_of_its_oxygens_on_Si": 0.22, "share_of_its_oxygens_on_Hf": 0.67}}, "Si_O_Si_bridges": 42, "oxygens_on_one_Si": 11, "O_O_bonds": 0}, "structure_from_the_learned_potentials": {"cell_angstrom": [10.5, 10.5, 29.0], "elements": "Si O O Si O O O O O O O O O O Si O O O O Si O Si O Si O O O Si O O Si O Si Si O O O O O Si O O Si Si Si Si Si O O O O O O Si Si O O O Si Si Si Si O O O O O O Si Si O O O O O Hf O O Hf Hf O O O Hf Hf O Hf O Hf O O Hf O O O O O O O O O O Hf Hf O Hf O Hf Hf Hf O O Hf O O O O O O O O Hf O O O O O O Hf O O Hf O Hf Hf O Hf O Hf Hf Hf O O O O O O O Ti O Ti O O O O O Ti Ti O Ti O Ge O O O Ti O Ge", "tags": "011000001100101101111111010100100110011011101011111001101100001100000110122221121212221222111222221221211121111121112211121121211222111122212122111111111111111111111111", "positions_angstrom": [[5.218, 5.362, 7.919], [1.868, 6.678, 11.703], [8.662, 3.788, 9.347], [4.324, 3.213, 6.03], [1.137, 1.319, 5.846], [6.629, 0.207, 6.049], [0.399, 10.289, 8.0], [4.559, 6.758, 7.36], [2.533, 5.335, 8.938], [1.83, 3.007, 12.048], [2.836, 3.386, 5.388], [2.194, 7.564, 6.576], [0.773, 8.33, 9.996], [7.838, 1.337, 8.166], [2.655, 3.834, 8.718], [8.04, 6.46, 8.999], [4.456, 1.588, 6.159], [8.806, 8.952, 9.453], [3.259, 8.818, 12.51], [0.964, 1.846, 15.978], [5.487, 5.512, 9.493], [4.885, 9.375, 9.109], [3.035, 0.779, 11.583], [6.107, 3.187, 11.59], [0.028, 6.51, 5.428], [2.207, 1.905, 17.042], [10.154, 7.907, 7.581], [0.481, 6.999, 10.945], [5.563, 3.87, 5.154], [4.366, 4.037, 7.453], [0.767, 2.658, 13.209], [4.326, 9.26, 6.208], [7.028, 4.199, 5.856], [9.168, 5.31, 9.022], [9.859, 7.351, 12.069], [3.38, 8.829, 8.572], [7.637, 2.713, 6.064], [4.882, 9.672, 10.657], [4.543, 2.946, 11.932], [1.472, 2.885, 6.125], [4.504, 6.646, 11.622], [6.211, 8.437, 8.82], [4.077, 10.1, 11.986], [0.607, 7.782, 6.258], [3.222, 7.188, 12.443], [0.201, 0.11, 6.379], [7.562, 7.889, 9.554], [3.152, 2.752, 9.788], [8.831, 5.459, 15.424], [10.481, 4.02, 13.612], [5.204, 0.2, 12.958], [1.792, 2.91, 7.716], [9.182, 0.542, 6.068], [5.859, 6.092, 10.989], [7.924, 2.338, 9.455], [9.522, 5.233, 7.477], [6.445, 2.674, 10.07], [8.719, 1.447, 10.549], [10.381, 8.952, 8.813], [7.81, 1.194, 6.564], [5.103, 0.162, 6.6], [3.623, 8.076, 7.147], [10.348, 5.778, 10.042], [7.211, 7.233, 13.742], [5.194, 0.178, 8.208], [0.514, 9.245, 5.544], [6.644, 5.122, 7.151], [0.252, 3.848, 5.652], [9.777, 5.136, 5.89], [3.148, 2.371, 11.354], [3.326, 6.644, 13.949], [8.309, 4.967, 5.168], [8.808, 2.213, 18.465], [5.4, 8.455, 22.021], [5.401, 5.736, 21.837], [1.904, 6.991, 23.418], [1.902, 5.737, 21.837], [1.171, 5.648, 15.594], [8.949, 6.173, 19.67], [5.398, 1.735, 23.41], [7.117, 9.943, 20.05], [3.648, 0.442, 23.775], [3.646, 9.742, 20.228], [7.149, 9.573, 22.307], [0.15, 4.328, 22.324], [1.898, 3.21, 22.028], [3.789, 8.472, 18.49], [7.147, 2.883, 23.844], [8.897, 1.735, 23.412], [8.9, 3.214, 22.031], [5.804, 5.814, 15.738], [3.646, 3.49, 18.462], [3.433, 1.794, 19.69], [7.149, 8.137, 23.84], [1.894, 0.487, 21.823], [8.904, 5.742, 21.843], [8.897, 0.488, 21.824], [1.902, 8.457, 22.02], [4.868, 2.014, 17.68], [0.148, 2.882, 23.846], [5.398, 0.484, 21.822], [9.15, 8.512, 14.827], [3.65, 4.325, 22.317], [1.871, 0.388, 19.701], [0.136, 4.56, 20.234], [5.525, 6.032, 19.772], [3.652, 8.139, 23.839], [1.838, 5.922, 19.782], [8.666, 10.078, 15.98], [10.492, 3.449, 18.517], [7.055, 8.77, 16.454], [5.561, 7.503, 18.293], [5.401, 6.989, 23.419], [10.141, 1.549, 12.875], [8.34, 7.156, 17.834], [2.914, 7.25, 17.2], [7.147, 0.441, 23.779], [3.653, 5.694, 23.792], [5.102, 10.053, 18.062], [0.263, 7.042, 19.538], [3.654, 4.546, 20.21], [3.651, 9.574, 22.303], [7.215, 4.712, 20.175], [1.836, 4.487, 18.291], [7.151, 5.694, 23.797], [7.253, 7.28, 20.04], [8.901, 8.46, 22.029], [0.109, 9.884, 20.174], [8.969, 0.563, 19.656], [5.4, 3.21, 22.025], [0.158, 5.695, 23.8], [1.897, 1.735, 23.411], [6.722, 2.109, 19.712], [5.314, 0.76, 19.701], [7.509, 6.914, 15.694], [5.451, 4.538, 18.412], [0.152, 9.576, 22.305], [0.145, 0.441, 23.78], [8.903, 6.992, 23.425], [3.056, 5.989, 15.757], [7.15, 4.328, 22.322], [8.646, 9.932, 18.029], [3.648, 2.883, 23.84], [0.155, 8.138, 23.839], [8.231, 9.834, 12.428], [7.02, 2.252, 12.59], [5.429, 2.984, 14.636], [6.959, 7.349, 11.012], [8.563, 8.154, 13.073], [3.568, 7.037, 19.889], [5.8, 1.23, 14.341], [8.912, 4.677, 18.302], [1.582, 2.099, 14.503], [3.851, 4.223, 16.412], [7.024, 3.403, 16.781], [2.5, 10.011, 17.924], [7.326, 3.49, 18.59], [3.824, 0.702, 17.013], [10.427, 0.631, 16.068], [8.494, 1.095, 12.284], [0.065, 3.242, 16.348], [5.621, 4.079, 15.999], [7.471, 0.731, 14.899], [6.436, 4.774, 11.754], [4.459, 0.442, 15.411], [7.231, 8.496, 18.419], [0.459, 1.791, 19.516], [10.317, 4.68, 15.216]]}, "structure_after_r2SCAN": {"cell_angstrom": [10.5, 10.5, 29.0], "elements": "Si O O Si O O O O O O O O O O Si O O O O Si O Si O Si O O O Si O O Si O Si Si O O O O O Si O O Si Si Si Si Si O O O O O O Si Si O O O Si Si Si Si O O O O O O Si Si O O O O O Hf O O Hf Hf O O O Hf Hf O Hf O Hf O O Hf O O O O O O O O O O Hf Hf O Hf O Hf Hf Hf O O Hf O O O O O O O O Hf O O O O O O Hf O O Hf O Hf Hf O Hf O Hf Hf Hf O O O O O O O Ti O Ti O O O O O Ti Ti O Ti O Ge O O O Ti O Ge", "tags": "011000001100101101111111010100100110011011101011111001101100001100000110122221121212221222111222221221211121111121112211121121211222111122212122111111111111111111111111", "positions_angstrom": [[5.218, 5.362, 7.919], [1.842, 6.657, 11.69], [8.617, 3.803, 9.341], [4.324, 3.213, 6.03], [1.137, 1.319, 5.846], [6.629, 0.207, 6.049], [0.399, 10.289, 8.0], [4.559, 6.758, 7.36], [2.48, 5.36, 8.905], [1.817, 3.055, 12.207], [2.836, 3.386, 5.388], [2.194, 7.564, 6.576], [0.764, 8.343, 10.008], [7.838, 1.337, 8.166], [2.598, 3.854, 8.743], [8.009, 6.484, 8.949], [4.456, 1.588, 6.159], [8.805, 8.944, 9.463], [3.216, 8.812, 12.471], [0.887, 1.937, 16.147], [5.487, 5.464, 9.49], [4.866, 9.4, 9.137], [2.958, 0.805, 11.647], [6.074, 3.168, 11.612], [0.028, 6.51, 5.428], [2.16, 1.999, 17.176], [10.154, 7.907, 7.581], [0.445, 7.034, 10.975], [5.563, 3.87, 5.154], [4.366, 4.037, 7.453], [0.72, 2.734, 13.345], [4.326, 9.26, 6.208], [7.028, 4.199, 5.856], [9.13, 5.33, 9.016], [9.893, 7.448, 12.15], [3.38, 8.829, 8.572], [7.637, 2.713, 6.064], [4.843, 9.783, 10.672], [4.514, 2.924, 11.969], [1.472, 2.885, 6.125], [4.477, 6.676, 11.524], [6.187, 8.456, 8.883], [4.023, 10.13, 12.019], [0.607, 7.782, 6.258], [3.212, 7.183, 12.385], [0.201, 0.11, 6.379], [7.55, 7.89, 9.578], [3.035, 2.811, 9.875], [8.973, 5.646, 15.658], [10.456, 4.105, 13.767], [5.097, 0.199, 13.072], [1.792, 2.91, 7.716], [9.182, 0.542, 6.068], [5.848, 6.072, 10.974], [7.902, 2.34, 9.46], [9.522, 5.233, 7.477], [6.422, 2.65, 10.095], [8.713, 1.463, 10.56], [10.381, 8.952, 8.813], [7.81, 1.194, 6.564], [5.103, 0.162, 6.6], [3.623, 8.076, 7.147], [10.263, 5.823, 10.086], [7.32, 7.284, 13.877], [5.194, 0.178, 8.208], [0.514, 9.245, 5.544], [6.644, 5.122, 7.151], [0.252, 3.848, 5.652], [9.777, 5.136, 5.89], [3.08, 2.399, 11.435], [3.387, 6.601, 13.868], [8.309, 4.967, 5.168], [8.678, 2.263, 18.625], [5.22, 8.501, 22.233], [5.221, 5.782, 22.049], [1.723, 7.036, 23.631], [1.722, 5.783, 22.049], [1.36, 5.641, 15.685], [8.791, 6.186, 19.889], [5.218, 1.781, 23.622], [6.951, 9.937, 20.264], [3.468, 0.488, 23.987], [3.498, 9.77, 20.418], [6.969, 9.619, 22.519], [-0.03, 4.374, 22.536], [1.717, 3.256, 22.24], [3.65, 8.53, 18.565], [6.966, 2.928, 24.056], [8.717, 1.781, 23.625], [8.72, 3.259, 22.244], [5.785, 5.839, 15.825], [3.496, 3.544, 18.648], [3.286, 1.839, 19.89], [6.969, 8.183, 24.053], [1.713, 0.533, 22.036], [8.724, 5.787, 22.055], [8.716, 0.534, 22.036], [1.722, 8.503, 22.232], [4.77, 2.05, 17.951], [-0.033, 2.928, 24.058], [5.218, 0.53, 22.035], [9.185, 8.658, 15.016], [3.47, 4.371, 22.529], [1.712, 0.431, 19.906], [-0.057, 4.577, 20.433], [5.359, 6.08, 19.978], [3.471, 8.185, 24.052], [1.647, 5.913, 20.013], [8.574, 10.164, 16.182], [10.333, 3.501, 18.681], [6.997, 8.785, 16.599], [5.444, 7.558, 18.508], [5.22, 7.035, 23.632], [10.084, 1.658, 12.943], [8.235, 7.197, 18.047], [3.092, 7.568, 16.946], [6.966, 0.486, 23.992], [3.473, 5.74, 24.004], [4.975, 10.104, 18.243], [0.098, 7.061, 19.735], [3.47, 4.58, 20.422], [3.471, 9.619, 22.515], [7.047, 4.722, 20.402], [1.685, 4.538, 18.485], [6.971, 5.74, 24.009], [7.105, 7.291, 20.247], [8.721, 8.506, 22.241], [-0.078, 9.973, 20.386], [8.75, 0.641, 19.86], [5.22, 3.255, 22.237], [-0.022, 5.74, 24.012], [1.716, 1.781, 23.624], [6.685, 2.047, 19.953], [5.155, 0.788, 19.91], [7.503, 6.963, 15.844], [5.313, 4.567, 18.669], [-0.028, 9.621, 22.517], [-0.035, 0.486, 23.992], [8.723, 7.038, 23.637], [3.238, 6.102, 15.732], [6.969, 4.373, 22.534], [8.463, 10.015, 18.227], [3.468, 2.929, 24.053], [-0.025, 8.184, 24.051], [8.22, 9.881, 12.552], [6.98, 2.234, 12.625], [5.428, 3.05, 14.711], [6.963, 7.296, 11.014], [8.67, 8.253, 13.264], [3.337, 7.037, 19.877], [5.728, 1.26, 14.438], [8.717, 4.706, 18.51], [1.482, 2.137, 14.655], [3.832, 4.293, 16.583], [6.896, 3.43, 16.991], [2.37, 10.11, 18.109], [7.17, 3.507, 18.822], [3.742, 0.774, 17.189], [10.324, 0.748, 16.285], [8.482, 1.135, 12.298], [0.022, 3.352, 16.509], [5.565, 4.092, 16.112], [7.363, 0.765, 15.072], [6.387, 4.757, 11.778], [4.427, 0.575, 15.585], [7.113, 8.518, 18.62], [0.357, 1.86, 19.648], [10.411, 4.795, 15.368]]}, "run_times": ["melt and quench of 2 cells with the learned potential PET-MAD, 64 runs (168 atoms): 2,078 to 5,121 s each on 4 vCPUs (AMD EPYC, Intel Xeon).", "r²SCAN relaxation, 128 runs (168 atoms): 101 to 669 s each on 16 vCPUs (AMD EPYC, Intel Xeon).", "HSE06 single point, 4 runs (168 atoms): 376 to 597 s each on 16 vCPUs (AMD EPYC)."]}